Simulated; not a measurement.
{"material": "amorphous In₆₀Ga₃₂Zn₈ oxide", "family": "amorphous oxide semiconductors", "design": {"base": "In", "second": "Zn", "second_percent": 8, "third": "Ga", "third_percent": 32, "fourth": null, "fourth_percent": 0}, "nominal_atomic_percent": {"Ga": 13.01, "In": 24.39, "O": 59.35, "Zn": 3.25}, "method": "One cell of this glass, which learned potentials quenched from the melt and DFT then relaxed. One cell's values scatter about the glass's. Springs kept the hot anions from pairing. So fast a quench leaves more disorder than a real glass has, and the composition may really crystallise or unmix. VASP then calculated the cells in r²SCAN+rVV10 at one k-point, without spin. A cell counts as relaxed if no force is over 0.15 eV/Å. A learned potential proposes how the ions follow a strain or a field, and directions in which it slides are pinned. That can leave one cell's modulus a fifth too high. The moduli are Voigt's averages, an upper bound. Neighbours are counted within 1.32 times the cation's usual distance to its three nearest anions, and their means are over the cations. The mean bond length averages each kind of bond's median. The formation energy is from the elements' crystals and molecules, whose runs had their own cutoff and k-meshes, with no correction. The electrons' responses are plain r²SCAN's. The spectrum is of independent electrons on a finer mesh, with the empty bands raised by HSE06's shift. Tauc's line is fitted where α is 30,000 to 200,000 per cm, and no gap is given where it ends well below the cells' lowest transitions. The index is at 633 nm, from ε∞ in a finite field, with that spectrum's dispersion.", "check_against_measurements": {"summary": "Against measurements on dense films and bulk glasses of oxides and oxynitrides, this method's mean error, and its root-mean-square error in a change, were: density 1% low and 5% (45 cases); Young's modulus 18% low and 21% (29 cases); index 1% high and 3% (34 cases); dielectric constant κ 3% low and 37% (76 cases); Tauc gap 13% low and 23% (31 cases, and 1 with no value). Over amorphous materials of all sorts, they were 1% high and 2% for 50 bond lengths, and 1% high and 13% for 53 coordination numbers. No formation energy or thermal conductivity was compared.", "properties": {"density": {"bar": "met", "least_change_taken_as_resolved": "12%"}, "Young's modulus": {"bar": "missed, with an error in a change of 21% (23% among films), against a bar of 11% and 64% for predicting no change", "least_change_taken_as_resolved": "26%"}, "refractive index": {"bar": "missed, with an error in a change of 4.1% among films, against a bar of 3.5% and 19% for predicting no change", "least_change_taken_as_resolved": "7%"}, "dielectric constant κ": {"bar": "missed, with an error in a change of 37% (45% among films), against a bar of 15% and 90% for predicting no change", "least_change_taken_as_resolved": "57%"}, "mean bond length": {"bar": "missed, with an error in a change of 2.7% among films, against a bar of 2% and 22% for predicting no change", "least_change_taken_as_resolved": "4%"}, "mean coordination number": {"bar": "missed, with an error in a change of 13% (15% among films), against a bar of 10% and 69% for predicting no change", "least_change_taken_as_resolved": "17%"}}}, "atoms_in_the_cell": {"Ga": 13, "In": 23, "O": 57, "Zn": 3}, "density_g_per_cm3": 6.163, "youngs_modulus_gpa": 107.138, "mean_coordination": 5.128, "mean_bond_length_angstrom": 2.066, "formation_energy_ev_per_atom": -1.824, "bulk_modulus_gpa": 89.719, "shear_modulus_gpa": 41.176, "failures": [], "structure_from_the_learned_potential": {"cubic_cell_side_angstrom": 10.796, "positions_angstrom": {"Ga": [[10.128, 9.461, 3.204], [1.311, 7.617, 7.885], [1.356, 0.625, 2.353], [5.171, 7.206, 1.752], [4.25, 7.593, 4.352], [0.241, 7.614, 10.62], [7.315, 6.176, 10.179], [7.299, 3.886, 7.796], [9.739, 3.244, 6.222], [7.057, 4.289, 2.423], [4.397, 7.176, 9.174], [1.684, 10.214, 8.616], [1.56, 6.854, 2.878]], "In": [[3.537, 1.194, 10.55], [5.657, 1.64, 2.216], [8.98, 3.45, 0.259], [9.455, 10.354, 9.893], [6.644, 1.564, 5.701], [7.14, 9.248, 4.442], [10.488, 4.322, 2.987], [1.966, 3.752, 1.127], [8.917, 1.267, 3.417], [7.589, 8.767, 7.66], [6.819, 5.762, 5.417], [5.997, 9.269, 10.551], [9.608, 5.757, 8.043], [1.805, 5.29, 5.87], [8.594, 6.951, 2.169], [1.646, 2.223, 4.857], [4.676, 10.173, 7.086], [4.937, 4.164, 0.046], [4.122, 4.439, 3.523], [4.174, 3.189, 7.282], [6.782, 1.513, 9.712], [1.989, 9.242, 4.99], [0.882, 2.442, 8.501]], "O": [[9.518, 10.385, 4.74], [8.571, 2.234, 5.25], [8.725, 1.488, 10.48], [3.113, 3.64, 5.265], [5.416, 8.596, 8.429], [8.199, 7.095, 8.84], [5.459, 0.407, 0.44], [10.474, 6.374, 3.005], [4.645, 1.393, 6.329], [1.388, 9.348, 6.959], [5.9, 3.224, 3.642], [10.15, 3.667, 7.987], [8.752, 3.145, 2.496], [1.38, 8.639, 9.468], [9.48, 9.605, 7.867], [4.018, 9.091, 5.444], [10.763, 4.253, 0.857], [7.334, 10.239, 9.376], [6.635, 3.056, 0.851], [10.324, 0.234, 2.189], [6.675, 10.279, 6.276], [2.257, 3.985, 7.714], [0.361, 6.244, 9.379], [9.637, 8.632, 0.299], [6.873, 0.562, 3.589], [4.896, 2.588, 9.332], [0.389, 1.63, 6.48], [7.393, 7.69, 5.88], [1.482, 7.287, 1.053], [1.984, 2.5, 10.223], [0.228, 3.966, 5.04], [5.821, 4.362, 6.845], [4.285, 8.074, 0.093], [2.144, 4.984, 2.908], [2.449, 10.686, 1.08], [2.976, 6.747, 8.102], [8.483, 8.811, 2.906], [5.791, 8.126, 3.324], [1.116, 2.45, 2.761], [0.395, 0.531, 9.169], [3.909, 2.647, 1.512], [3.477, 7.601, 2.608], [2.272, 7.027, 4.788], [7.303, 2.066, 7.732], [7.977, 4.465, 9.385], [4.813, 5.926, 4.839], [3.387, 0.056, 8.683], [0.349, 6.525, 6.771], [6.8, 7.585, 0.719], [3.107, 5.079, 10.763], [5.34, 5.328, 1.901], [8.089, 5.36, 0.933], [2.051, 0.355, 4.098], [5.573, 5.805, 9.591], [8.425, 4.763, 6.518], [7.741, 5.559, 3.577], [0.99, 8.781, 3.245]], "Zn": [[10.189, 10.703, 6.528], [2.682, 8.778, 1.086], [2.08, 5.263, 9.225]]}}, "structure_relaxed_by_dft": {"cubic_cell_side_angstrom": 10.785, "positions_angstrom": {"Ga": [[10.131, 9.443, 3.193], [1.287, 7.612, 7.866], [1.349, 0.629, 2.334], [5.162, 7.191, 1.748], [4.243, 7.569, 4.359], [0.25, 7.589, 10.619], [7.302, 6.162, 10.162], [7.274, 3.879, 7.782], [9.735, 3.229, 6.231], [7.065, 4.286, 2.416], [4.38, 7.17, 9.15], [1.687, 10.21, 8.615], [1.564, 6.855, 2.875]], "In": [[3.536, 1.199, 10.545], [5.666, 1.628, 2.219], [8.986, 3.449, 0.248], [9.449, 10.334, 9.918], [6.637, 1.574, 5.676], [7.108, 9.239, 4.444], [10.43, 4.358, 3.01], [1.941, 3.757, 1.147], [8.945, 1.268, 3.413], [7.59, 8.766, 7.652], [6.817, 5.75, 5.397], [5.981, 9.261, 10.533], [9.589, 5.754, 8.01], [1.814, 5.29, 5.861], [8.583, 6.984, 2.126], [1.629, 2.231, 4.847], [4.682, 10.174, 7.079], [4.926, 4.157, 0.048], [4.122, 4.396, 3.511], [4.157, 3.184, 7.27], [6.78, 1.518, 9.702], [2.003, 9.256, 4.968], [0.874, 2.441, 8.515]], "O": [[9.592, 10.402, 4.732], [8.57, 2.232, 5.236], [8.725, 1.489, 10.467], [3.113, 3.629, 5.262], [5.406, 8.594, 8.415], [8.19, 7.089, 8.826], [5.453, 0.406, 0.445], [10.456, 6.412, 3.006], [4.638, 1.39, 6.32], [1.399, 9.353, 6.944], [5.919, 3.21, 3.655], [10.131, 3.665, 8.006], [8.743, 3.138, 2.485], [1.381, 8.629, 9.467], [9.492, 9.575, 7.883], [4.036, 9.099, 5.425], [10.742, 4.295, 0.871], [7.336, 10.231, 9.374], [6.622, 3.036, 0.846], [10.305, 0.221, 2.141], [6.685, 10.28, 6.272], [2.243, 3.972, 7.715], [0.35, 6.242, 9.344], [9.618, 8.591, 0.34], [6.888, 0.56, 3.589], [4.878, 2.578, 9.329], [0.401, 1.638, 6.493], [7.373, 7.68, 5.878], [1.513, 7.241, 1.036], [1.952, 2.479, 10.255], [0.226, 3.973, 5.044], [5.792, 4.369, 6.838], [4.277, 8.058, 0.089], [2.135, 4.979, 2.932], [2.452, 10.673, 1.065], [2.96, 6.731, 8.066], [8.464, 8.823, 2.924], [5.801, 8.084, 3.327], [1.071, 2.45, 2.76], [0.384, 0.531, 9.171], [3.896, 2.652, 1.557], [3.474, 7.598, 2.607], [2.276, 7.041, 4.802], [7.284, 2.053, 7.716], [7.947, 4.448, 9.379], [4.809, 5.892, 4.825], [3.396, 0.066, 8.682], [0.329, 6.518, 6.731], [6.796, 7.582, 0.713], [3.092, 5.063, 10.758], [5.337, 5.308, 1.896], [8.086, 5.352, 0.929], [2.066, 0.37, 4.08], [5.553, 5.792, 9.579], [8.409, 4.749, 6.502], [7.766, 5.568, 3.562], [1.022, 8.786, 3.208]], "Zn": [[10.21, 10.675, 6.541], [2.68, 8.767, 1.082], [2.061, 5.254, 9.221]]}}, "run_times": ["melt and quench on the learned potential PET-MAD-S 1.6 (with VASP's single points, to correct its pressure), 6 runs (96 to 101 atoms): 2,501 to 5,244 s each on 16 vCPUs (AMD EPYC, Intel Xeon).", "r²SCAN+rVV10 relaxation in VASP, 6 runs (96 to 101 atoms): 828 to 9,318 s each on 16 vCPUs (AMD EPYC, Intel Xeon).", "r²SCAN response to a field in VASP, 4 runs (98 to 101 atoms): 2,068 to 3,673 s each on 16 vCPUs (AMD EPYC, Intel Xeon).", "r²SCAN+rVV10 force constants in VASP, 4 runs (98 to 101 atoms): 1,596 to 2,438 s each on 16 vCPUs (AMD EPYC, Intel Xeon).", "r²SCAN+rVV10 elastic constants in VASP, 6 runs (96 to 101 atoms): 2,300 to 4,075 s each on 16 vCPUs (AMD EPYC, Intel Xeon).", "HSE06 levels in VASP, 4 runs (98 to 101 atoms): 240 to 432 s each on 16 vCPUs (AMD EPYC, Intel Xeon).", "r²SCAN optical spectrum in VASP, 4 runs (98 to 101 atoms): 2,176 to 2,942 s each on 16 vCPUs (AMD EPYC)."]}